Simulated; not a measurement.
{"formula": "Zn3V2Si4O14", "space_group": "C2/c", "property": "band gap", "method": {"name": "HSE06, without phonons or spin–orbit coupling", "program": "dft", "known_error": "In our tests on seven magnetic oxides of Ti or V, HSE06's gap was 0.9 to 2.2 eV wider than the measured one."}, "notes": ["The least direct gap is taken within one spin.", "Excitations within a partly filled d shell can absorb light far below this gap.", "Coordinates of k are in the reciprocal axes of the conventional cell.", "The remaining notes are on the crystal's structure and ground state.", "r²SCAN+U can choose the wrong magnetic order, or give one to a crystal that really has none."], "caution": "The crystal's structure or ground state is in some doubt; see the notes after the results.", "structure": {"cell": {"a": 16.22, "b": 7.682, "c": 9.774, "beta": 122.08}, "sites": [["Zn", "4e", 0, 0.3992, 0.25], ["Zn", "8f", 0.1693, 0.1151, 0.3995], ["V", "4a", 0, 0, 0], ["V", "4e", 0, 0.8043, 0.25], ["Si", "8f", 0.1201, 0.3555, 0.0992], ["Si", "8f", 0.1822, 0.29, 0.7077], ["O", "8f", 0.0525, 0.4076, 0.9114], ["O", "8f", 0.0653, 0.2267, 0.164], ["O", "8f", 0.0822, 0.0369, 0.9163], ["O", "8f", 0.0963, 0.1576, 0.6737], ["O", "8f", 0.1526, 0.4855, 0.73], ["O", "8f", 0.2044, 0.3033, 0.565], ["O", "8f", 0.2199, 0.2711, 0.1275]], "relaxed_in": "r²SCAN+U (U = 1 eV on V)", "starting_structure": "a calculated one from the Materials Project"}, "values": {"band_gap_eV": 3.03, "gap_type": "between opposite spins", "valence_top_at": "zone-boundary point k = (1, 0, 0)", "conduction_bottom_at": "Γ", "least_direct_gap_eV": 3.12, "least_direct_gap_at": "Γ", "sizes_of_the_largest_moments_within_atomic_spheres_μB": {"V": 1.51}}, "ground_state": {"method": "r²SCAN+U", "program": "dft", "energy_above_hull_meV_per_atom": 90, "band_gap_eV": 1.54, "magnetic_order": "ferromagnetic", "kind_of_order_is_decided_in_this_method": false}, "notes_on_the_results": {"notes": ["The valence top is in the majority spin, and the conduction bottom in the other.", "The remaining notes are on the crystal's structure and ground state.", "The magnetic order is undecided, since the lowest states are too close to rank with confidence."]}, "run_times": {"this_property": ["HSE06 single point with band energies (46 atoms, 16 k-points, bands at 4 k-points, spin-polarised): 2.9 min on 32 vCPUs (Intel Xeon)."]}}